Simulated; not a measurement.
{"step": "CoH(PF2)* → Co(PF2)* + H*", "face": "CoAl(110)", "about": "Part of a network of reactions for the thermal atomic layer deposition of CoAl on itself. The slab was cut from the crystal at rev-vdW-DF2's lattice (a = 2.839 Å), and is 6.2 Å thick, with its lowest 50% of atoms held and Al and Co outermost. It's the face that NiAl and RhAl have lowest in rev-vdW-DF2, and its surface energy is 5% above that of CoAl's own lowest, (210), at the middle of the film's range of chemical potentials. In rev-vdW-DF2's tests of this slab with Cl, CO and an adatom, a finer k-mesh than the energies' moved an energy of adsorption by up to 0.02 eV (0.8%), a wider cell (where the site was the same) by 0.006 eV (0.3%), and more held layers by 0.04 eV (1.9%), where the percentages are of those energies' mean size. The clean slab has no moment in rev-vdW-DF2, but r²SCAN+rVV10 has a magnetic state that is 41 meV an atom lower, which isn't used.", "method": "Plane-wave PAW DFT in our DFT code. rev-vdW-DF2 made the structures and vibrations, from starts that learned potentials proposed, and r²SCAN+rVV10, optB88-vdW and RPBE are single points on those structures. optB88-vdW is close kin to rev-vdW-DF2, so their agreement shows little, and RPBE has no dispersion, so it binds large fragments too weakly. A star marks what is adsorbed. Each fragment is alone in its cell on a clean face, where a film that grows is crowded and rough. Energies are electronic, with no zero-point energy unless they say so. The slab is Al32Co32, with its lowest 32 atoms held, in a cell of 0.91 nm² by 22.5 Å, with a dipole correction. Its k-mesh is 2×2 shifted for structures and 3×3 shifted for energies, which are extrapolated from a Gaussian smearing of 0.2 eV. Each energy had a search for lower electronic states. rev-vdW-DF2's also tested for a magnet, and the other methods have spin only where it found one. Wavenumbers are with the slab held still, so by the reduced mass the stretch of a bond to one of its atoms is too low, by up to about half where that atom is much the lighter. Reactants and products are each at their lowest found, and apart, from runs that aren't among those timed here. Atoms count as bonded within 1.22 times the sum of their covalent radii plus 0.1 Å, and hollows of different stacking aren't told apart.", "search": "The learned potential PET-MAD began 18 scans and 40 guesses with the bonds half made, and refined the lowest, which it also tried at 24 other places. Another learned potential climbed from 32 copies of the lowest tops. DFT tried 4 of the lowest paths, and a lower one may exist. Moves between sites and conformers are taken to be faster than the step. One calculator jumped between all these structures, which is the likely cause of any warning on its trajectory's energy.", "known_errors": ["Against 15 barriers of small molecules on Ru, Rh, Ir and NiAl, derived from measurements (three are those of functionals that match molecular beams, one of them RPBE), the mean absolute error was 0.41 eV (46% of the mean size) in rev-vdW-DF2, 0.50 (55%) in r²SCAN+rVV10, 0.35 (39%) in optB88-vdW and 0.16 (18%) in RPBE. On average rev-vdW-DF2 put the 7 from the gas 0.56 eV (77%) too low, the 5 splittings on the surface 0.29 eV (31%) too low and the 3 recombinations 0.28 eV (22%) too high. In rev-vdW-DF2, 29 differences between them of over 0.2 eV (0.87 on average) were 58% off, and 86% had the right sign. So rev-vdW-DF2 missed our pass mark (0.2 eV and 25%, with differences under 50% off and 85% right in sign). RPBE met it. Trends between faces are barely tested. No measured case had a halogen, a precursor or a large ligand, or was on Mo or a silicide.", "In all 26 whole reactions that were checked against tabulated enthalpies (of metal halides, carbonyls and RuO₄), all four methods put the way from the gaseous precursor to the film too far uphill, by a mean 1.6 to 1.9 eV a molecule (47% to 57% of the mean size). Their spread doesn't show this error, and how it's shared among the steps is unknown.", "A random 162 steps were searched again on PET-MAD alone, about three times as hard and from another seed. In rev-vdW-DF2 its top was over 0.1 eV lower (about 14% of a typical barrier) in 24, and that much higher in 11. Only 10 of the lower ones were converged saddles that lead to the products, and those were at most 0.5 eV lower.", "As a test of the program alone, VASP made r²SCAN+rVV10 single points on the same structures for 1099 steps of smaller fragments without spin. Its barriers differed from our DFT code's by a mean 0.004 eV (0.6% of their mean size), and by at most 0.03."], "outcome": "The top is a saddle that was converged on DFT's forces, with a negative curvature along its mode. DFT relaxations from its two sides gave the structures before and after it. Those could stop at 0.05 eV/Å, so either may be a shelf and no true minimum.", "top_above_the_reactants_eV": {"rev-vdW-DF2": 0.15, "optB88-vdW": 0.17}, "reaction_energy_eV": {"rev-vdW-DF2": -0.05, "optB88-vdW": -0.04, "signs": "agree"}, "rates": {"about": "By transition-state theory, at kT/h over the highest in free energy of the top and the two sides, with no tunnelling, diffusion or count of equivalent paths. Where two fragments meet, a constant is per site, and is to be multiplied by both coverages. The adsorbate's atoms vibrate harmonically on a rigid slab, with imaginary modes and those under 50 cm⁻¹ raised to that, which understates the entropy of what is loosely bound.", "°C": [200, 300, 400], "forward": {"rev-vdW-DF2_zero_point_change_to_the_top_eV": -0.07, "rev-vdW-DF2_prefactor_over_the_top_at_300_°C_per_s": "5.7e+12", "log10_rate_constant_per_s": {"rev-vdW-DF2": [11.9, 12.1, 12.2], "r²SCAN+rVV10": [12.4, 12.5, 12.6], "optB88-vdW": [11.6, 11.9, 12.1], "RPBE": [12.3, 12.4, 12.5], "range": [0.8, 0.6, 0.5], "range_without_RPBE": [0.8, 0.6, 0.5]}}, "backward": {"rev-vdW-DF2_zero_point_change_to_the_top_eV": -0.04, "rev-vdW-DF2_prefactor_over_the_top_at_300_°C_per_s": "6.7e+12", "log10_rate_constant_per_s": {"rev-vdW-DF2": [11.2, 11.5, 11.7], "r²SCAN+rVV10": [11.0, 11.3, 11.6], "optB88-vdW": [11.1, 11.4, 11.7], "RPBE": [10.9, 11.3, 11.5], "range": [0.3, 0.2, 0.2], "range_without_RPBE": [0.2, 0.2, 0.1]}}}, "in_rev-vdW-DF2": {"apart": {"CoH(PF2)*": "Co to 2 Al and 2 Co; P to 2 Al and 2 Co; H to 1 Co", "Co(PF2)*": "Co to 2 Al and 1 Co; P to 2 Al and 2 Co", "H*": "H to 2 Co"}, "along_the_path": {"before": {"eV_against_the_top_on_the_structures_mesh": -0.08, "parting_Co1–H5_Å": 1.69, "bonded": "Co to 2 Al and 1 Co; P to 2 Al and 2 Co; H to 1 Co"}, "top": {"eV_against_the_top_on_the_structures_mesh": 0.0, "parting_Co1–H5_Å": 2.07, "bonded": "Co to 2 Al and 1 Co; P to 2 Al and 2 Co; H to 2 Co"}, "after": {"eV_against_the_top_on_the_structures_mesh": -0.02, "parting_Co1–H5_Å": 2.57, "bonded": "Co to 2 Al and 1 Co; P to 2 Al and 2 Co; H to 1 Al and 2 Co"}}, "at_the_top": {"bonds_to_the_slab_Å": {"Co1–Co(s)": [2.32], "Co1–Al(s)": [2.33, 2.36], "P3–Co(s)": [2.1, 2.11], "P3–Al(s)": [2.72, 2.76], "H5–Co(s)": [1.66, 1.81]}, "own_bonds_Å": {"F2–P3": 1.62, "Co1–F4": 2.11, "P3–F4": 1.74}, "bader_charge_e": -1.15, "bader_charges_e": {"Co1": -0.23, "F2": -0.8, "P3": 0.97, "F4": -0.77, "H5": -0.33}, "work_function_eV": {"clean": 5.0, "with_it": 4.98}, "d_band_centre_of_the_bonded_atoms_when_clean_eV": -0.72, "moment_of_the_cell_μB": 2.11, "largest_move_of_a_slab_atom_Å": 0.25, "wavenumbers_cm-1": "121i 90 103 119 134 164 192 203 265 320 383 529 587 751 1213", "structure_Å": "Co1 0.00 0.00 1.58; F2 -3.71 0.86 2.76; P3 -2.80 0.24 1.58; F4 -1.70 -0.37 2.77; H5 1.95 0.33 0.95; Al(s) 0.45 1.58 -0.11; Al(s) -1.11 -1.00 -0.21; Co(s) 1.37 -0.81 -0.11; Al(s) -4.53 1.52 -0.09; Co(s) -1.99 1.36 -0.02; Co(s) -3.58 -0.81 -0.07; Co(s) 2.90 1.39 -0.17"}}, "doubts": ["Some of these results are doubtful; see the notes after them."], "notes_on_the_results": {"doubts": ["CoH(PF2)* has a moment, but r²SCAN+rVV10 would make the whole slab a magnet. So that method ran without spin, and its energy includes rev-vdW-DF2's change with spin, of -0.07 eV.", "Co(PF2)* has a ligand that touches its Co only by another atom than the usual P, which is 2.84 Å away.", "Co(PF2)* has a moment, but r²SCAN+rVV10 would make the whole slab a magnet. So that method ran without spin, and its energy includes rev-vdW-DF2's change with spin, of -0.45 eV.", "The top has a moment, but r²SCAN+rVV10 would make the whole slab a magnet. So that method ran without spin, and its energy includes rev-vdW-DF2's change with spin, of -0.40 eV."]}, "run_times": ["a search for a fragment's poses with the learned potential PET-MAD (69 atoms): 938 s on 16 vCPUs (Intel Xeon).", "a search for a step's saddles with the learned potential PET-MAD (69 atoms): 519 s on 16 vCPUs (AMD EPYC).", "rev-vdW-DF2 search for a saddle and its ends in our DFT code, with the learned potential PET-MAD choosing the steps, 2 runs (69 atoms): 444 to 497 s each on 16 vCPUs (AMD EPYC).", "rev-vdW-DF2 relaxation of a slab in our DFT code (64 atoms): 17 s on 16 vCPUs (AMD EPYC).", "rev-vdW-DF2 single point on a slab in our DFT code, with a search for lower electronic states, 4 runs (64 to 69 atoms): 11 to 279 s each on 16 vCPUs (AMD EPYC, Intel Xeon).", "r²SCAN+rVV10 single point on a slab in our DFT code, with a search for lower electronic states, 2 runs (64 to 69 atoms): 62 to 231 s each on 16 vCPUs (AMD EPYC, Intel Xeon).", "optB88-vdW single point on a slab in our DFT code, with a search for lower electronic states, 2 runs (64 to 69 atoms): 23 to 839 s each on 16 vCPUs (AMD EPYC).", "RPBE single point on a slab in our DFT code, with a search for lower electronic states, 2 runs (64 to 69 atoms): 15 to 497 s each on 16 vCPUs (AMD EPYC).", "searches for saddles and their ends with a learned potential, and not DFT (69 atoms): 20 s on one shared H100.", "rev-vdW-DF2 force constants of an adsorbate by finite differences in our DFT code (69 atoms): 1,029 s on 16 vCPUs (AMD EPYC)."]}